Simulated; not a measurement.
{"formula": "MnPt3O6", "space_group": "Cmmm", "property": "magnetic ground state among collinear orders", "method": {"name": "r²SCAN", "program": "dft", "known_error": "On insulators without a U in our tests, it told rightly whether a magnet has a net moment or is an antiferromagnet in 124 of 135, missed measured ordered moments by 0.4 μB on average, and gave an order to 9 of 22 that really have none. Its competing phases and elements may have used any of our builds. Put on one zero, their energies agreed within 0.13 meV per atom in nine of ten, but about one magnetic run in fifty ended in another state."}, "notes": ["The moments are spins alone, and a site's is that within a sphere whose radius is about 0.4 of its atom's shortest bond.", "The values with spin–orbit coupling rest on a further run, with no atom moved and the spins started along c. All the others leave it out."], "caution": "Some of these results are doubtful; see the notes after them.", "structure": {"cell": {"a": 7.147, "b": 10.03, "c": 3.181}, "sites": [["Mn", "2a", 0, 0, 0], ["Pt", "2b", 0.5, 0, 0], ["Pt", "4f", 0.25, 0.25, 0.5], ["O", "4j", 0, 0.152, 0.5], ["O", "8p", 0.2109, 0.3723, 0]], "relaxed_in": "r²SCAN", "starting_structure": "a calculated one from the Materials Project"}, "values": {"magnetic_order": "antiferromagnetic", "kind_of_order_is_decided_in_this_method": true, "net_moment_μB_per_formula_unit": 0.0, "site_moments_μB": {"Mn": [4.21, -4.21]}, "with_spin_orbit": {"sizes_of_spin_moments_μB": {"Mn": 4.22}}, "without_it_on_the_same_k_points": {"sizes_of_spin_moments_μB": {"Mn": 4.21}}, "list_of_orders": [{"order": "the ground state's order (spins opposed in all of the Mn–Mn pairs at 3.19 Å and all at 6.15 Å)", "energy_meV_per_magnetic_atom": -21}, {"order": "spins opposed in all of the Mn–Mn pairs at 3.19 Å and half at 6.15 Å", "energy_meV_per_magnetic_atom": -18.2}, {"order": "spins opposed in all of the Mn–Mn pairs at 3.19 Å and none at 6.15 Å", "energy_meV_per_magnetic_atom": -16.2}, {"order": "spins opposed in half of the Mn–Mn pairs at 3.19 Å and all at 6.15 Å", "energy_meV_per_magnetic_atom": -15.1}, {"order": "parallel spins", "energy_meV_per_magnetic_atom": 0}]}, "ground_state": {"method": "r²SCAN", "program": "dft", "energy_above_hull_meV_per_atom": 63}, "notes_on_the_results": {"notes": ["By their coarse meshes of k-points, the list's energies can be several meV off.", "Spins are opposed in all of the Mn–Mn pairs at 3.18 Å.", "This is the lowest state found from eight collinear starts. The list's distances and energies, per Mn, are from rougher runs with fewer k-points, on the structure relaxed from parallel spins. With the two compared states relaxed and with the full k-points, this state lies 21 meV per Mn below parallel spins. The list leaves out further states, from −8.8 up.", "Without a U, the gap in r²SCAN of a compound with moments on an open d shell can be several times too narrow."]}}